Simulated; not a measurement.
{"formula": "NaIn(TeO3)2", "space_group": "Pbca", "property": "relaxed structure and ground state", "method": {"name": "r²SCANh", "program": "dft", "in_general": "The crystal is relaxed with density functional theory in a plane-wave PAW code, using r²SCANh, a hybrid of r²SCAN with a tenth of exact exchange, with spin. DFT starts from a learned potential's guess (PET-MAD or PET-OMat) where that lies near the starting structure, and from the starting structure too where the guess goes far. A few collinear magnetic orders are tried wherever a moment survives, and the relaxation keeps the starting symmetry unless such an order lowers it. All this is at 0 K, for perfectly ordered crystals, without zero-point energy, spin–orbit coupling, a Hubbard U or long-range dispersion forces. Here r²SCAN relaxes each crystal first and searches its magnetic orders. r²SCANh then relaxes it again on a coarser k-mesh, and its energy is corrected to the usual mesh by the change that r²SCAN shows between the two. That leaves an error of about 2 meV per atom in an insulator, and up to 20 in a metal. Where both functionals give a crystal no moments and a gap of over 0.15 eV, and r²SCAN shows that the coarser mesh displaces its structure, that is corrected in the same way."}, "structure": {"cell": {"a": 8.304, "b": 13.61, "c": 10.63}, "sites": [["Na", "8c", 0.1071, 0.1432, 0.2677], ["In", "8c", 0.2053, 0.0137, 0.0033], ["Te", "8c", 0.0302, 0.0811, 0.7182], ["Te", "8c", 0.1538, 0.7451, 0.0175], ["O", "8c", 0.0011, 0.5141, 0.6268], ["O", "8c", 0.1002, 0.7327, 0.6833], ["O", "8c", 0.1055, 0.5323, 0.1343], ["O", "8c", 0.1596, 0.1683, 0.0458], ["O", "8c", 0.1828, 0.5554, 0.8312], ["O", "8c", 0.2364, 0.1383, 0.4759]], "relaxed_in": "r²SCANh", "starting_structure": "a measured one from the Crystallography Open Database", "before_relaxation": {"space_group": "Pbca", "cell": {"a": 8.265, "b": 13.568, "c": 10.673}, "sites": [["Na", "8c", 0.1225, 0.145, 0.2648], ["In", "8c", 0.2052, 0.013, 0.0023], ["Te", "8c", 0.0307, 0.0799, 0.7187], ["Te", "8c", 0.1513, 0.7446, 0.0192], ["O", "8c", 0.0008, 0.5136, 0.6263], ["O", "8c", 0.1062, 0.7336, 0.6857], ["O", "8c", 0.1076, 0.533, 0.1338], ["O", "8c", 0.1596, 0.1678, 0.0417], ["O", "8c", 0.1824, 0.5548, 0.8313], ["O", "8c", 0.2391, 0.139, 0.4761]]}}, "values": {"volume_Å3_per_atom": 15.02, "density_g_per_cm3": 5.41, "formation_energy_eV_per_atom": -1.445, "band_gap_eV": 4.31, "least_direct_gap_eV": 4.31, "magnetic_order": "none"}, "measured": ["Measured at 298 K: a = 8.265 Å, b = 13.568 Å and c = 10.673 Å (Bae et al., Inorganic Chemistry, 2014; COD 4341254). The relaxed volume is 0.4% larger. In the measured cell, the relaxed fractional coordinates put every atom within 0.14 Å of its measured place."], "notes_on_the_results": {"notes": ["Relaxed NaIn(TeO₃)₂: space group Pbca, 80 atoms in the primitive cell, 15.02 Å³ per atom, 5.41 g/cm³", "Neighbours: Na has 8 O at 2.42 to 3.16 Å. In has 6 O at 2.12 to 2.20 Å [InO₆ octahedron, angles 77 to 102°]. Te1 and Te2 have 3 O at 1.84 to 1.90 Å [TeO₃ trigonal pyramid]. O1 has 1 Te at 1.90 Å, 2 In at 2.18 and 2.20 Å and 1 Na at 2.76 Å. O2 has 1 Te at 1.84 Å and 2 Na at 2.47 and 3.09 Å. O3 has 1 Te at 1.89 Å, 1 In at 2.12 Å (Te–O–In 117°) and 2 Na at 2.55 and 3.16 Å. O4 and O6 have 1 Te at 1.88 to 1.89 Å, 1 In at 2.14 to 2.19 Å and 1 Na at 2.42 to 2.46 Å. O5 has 1 Te at 1.88 Å, 1 In at 2.13 Å (Te–O–In 135°) and 1 Na at 2.86 Å. The shortest Na–Te distance is 3.26 Å, Na–In 3.42 Å and In–In 3.43 Å.", "Formation energy: −1.445 eV per atom, from bcc Na (space group Im-3m), tetragonal In (space group I4/mmm), trigonal Te (space group P3_121) and O₂ molecules.", "Magnetism: no moments.", "r²SCAN had relaxed the crystal to 15.12 Å³ per atom.", "Band gap (r²SCANh): 4.31 eV, direct, at Γ. On this structure r²SCAN's gap is 3.60 eV, and direct."]}, "run_times": {"this_calculation": ["The learned potential PET-MAD, first guess at the structure, which DFT may not use (80 atoms): 17 s on 4 vCPUs (AMD EPYC).", "r²SCAN single point, 3 runs (80 atoms): from 50 s (12 k-points, spin-polarised) to 61 s (36 k-points) on 16 vCPUs, summing to 2.7 min.", "r²SCAN single point (80 atoms, 4 k-points): 98 s on 4 vCPUs (Intel Xeon).", "r²SCAN relaxation (80 atoms, 12 k-points, 8 steps): 39 s on 16 vCPUs (AMD EPYC).", "r²SCANh relaxation (80 atoms, 4 k-points, 5 steps): 2.7 min on 32 vCPUs (AMD EPYC).", "r²SCAN single point with band energies, 2 runs (80 atoms, 12 k-points): 72 s (bands at 5 k-points) and 92 s (bands at 52 k-points) on 16 vCPUs (AMD EPYC).", "r²SCANh single point (80 atoms, 4 k-points): 27 s on 32 vCPUs (AMD EPYC).", "Together these used 3.4 vCPU-hours."]}}